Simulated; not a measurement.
{"formula": "La3IrSn3Ge2", "space_group": "P-62m", "property": "optical response and colour of a metal", "method": {"name": "r²SCAN", "program": "dft", "known_error": "In our tests on 21 metals, its reflectance near 633 nm missed the measured one by 4 percentage points in the median, but by 19 to 28 in copper, TiN and AuAl₂, and in an earlier test by 38 in VN."}, "notes": ["The spectrum is that of independent particles, without local fields or spin–orbit coupling. The free electrons' damping isn't calculated, but taken as 0.1 eV. The transitions between bands are smeared by 0.1 eV, and their lifetimes, which would smooth peaks and dips, are left out.", "A reflectance is a flat surface's at normal incidence, and the colour is that of its mirror reflection in daylight. They and ε are means over polarisations. The film is free-standing and has that mean ε, and the sunlight is AM1.5G. The sphere is far smaller than the wavelength, and a value for a range is a mean over photon energy. The dip is the lowest clear local minimum from 390 to 750 nm, and its place is only rough.", "r²SCAN misplaces the f levels of La, so the transitions from or to them are unreliable.", "The lowest plasmon is taken as the first energy at which ε₁ rises through zero with an ε₂ under 2, or under 5 if that zero is sharp. The strongest peak of energy loss can lie far higher. Over 8 eV ε₁ often grazes zero, so the plasmon can be many eV wide, and another zero could have counted. Its energy hasn't been tested against measurement."], "structure": {"cell": {"a": 7.735, "c": 4.378}, "sites": [["La", "3f", 0.4047, 0, 0], ["Ir", "1a", 0, 0, 0], ["Sn", "3g", 0.7658, 0, 0.5], ["Ge", "2d", "1/3", "2/3", 0.5]], "relaxed_in": "r²SCAN", "starting_structure": "a calculated one from the Alexandria database"}, "values": {"unscreened_plasma_energy_of_free_electrons_eV": 2.98, "least_unscreened_plasma_energy_over_polarisations_eV": 2.23, "polarisation_of_plasmon_and_onset": "across c", "lowest_plasmon_eV": 13.58, "interband_onset_eV": null, "reflectance_percent": {"450 nm": 52, "550 nm": 53, "633 nm": 47, "650 nm": 47}, "permittivity_at_633_nm": {"ε1": 6.5, "ε2": 17}, "dip_in_reflectance": {"wavelength_nm": 630, "reflectance_percent": 47}, "interband_ε2": {"0.5 eV": 47, "0.75 eV": 47, "1 eV": 32, "1.25 eV": 25, "1.5 eV": 27, "2 eV": 18, "3 eV": 16, "5 eV": 8.4}, "colour_CIELAB": {"L*": 77, "a*": -2, "b*": 0, "C*": 2}, "sunlight_absorbed_by_an_opaque_piece_percent": 45, "daylight_through_a_10_nm_film_percent": 22, "width_of_hyperbolic_range_eV": 0.0, "absorption_of_a_small_sphere_in_water_um2_per_um3": {"400 to 700 nm": 12, "700 to 1350 nm": 5.3}, "mean_interband_ε2_from_800_to_2500_nm": 35}, "ground_state": {"method": "r²SCAN", "program": "dft", "energy_above_hull_meV_per_atom": 98, "magnetic_order": "none"}, "notes_on_the_results": {"notes": ["The free electrons' plasma energy is 2.98 eV (3.3 across c and 2.2 along c). The plasmon is given for light polarised across c, where the crystal conducts best. That polarisation's ε₁ first rises through zero at 0.59 eV, but with an ε₂ of 52 that is too damped to count as a plasmon. The lowest zero that is sharp, or has little loss, is the plasmon at 13.58 eV.", "For light polarised across c, the ε₂ of the transitions between bands is already over 1 at 0.3 eV, the lowest energy that is looked at, so no onset is given. A clear window, in which it stays under 1 just above the plasmon, is looked for only where the plasmon lies under 5 eV.", "At 633 nm, depending on the polarisation, it reflects 49% across c and 42% along c, a contrast of 7 points.", "Between 0.5 and 5 eV, a small sphere of it in water absorbs with its most prominent peak at 1.84 eV, where its cross-section for each volume is 9.8 μm² per μm³ and ε is 0.07 + 19i for the polarisation that absorbs most. By 5 eV that cross-section has risen further, to 61. The sphere's plasmon needs ε₁ near −3.5 and a small ε₂.", "From 2.73 eV to 3.40 eV, ε₁ is negative for one polarisation and positive for another, and that is the widest of several such stretches. But to count as hyperbolic it has to be larger in size than ε₂ in both, and no such range is 0.05 eV wide. Within that stretch it comes nearest at 3.00 eV, where ε is −4.5 + 17i across c and 4.3 + 14i along c."]}, "run_times": {"this_property": ["r²SCAN single point with independent-particle optics (9 atoms, 360 k-points, 165 bands, k·p interpolation between the k-points): 1.8 min on 4 vCPUs (AMD EPYC)."]}}